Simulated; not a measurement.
{"formula": "InSbS", "space_group": "Cm", "property": "Pockels effect", "method": {"name": "r²SCAN perturbation theory for χ⁽²⁾, the Raman tensors and the Born charges, and r²SCAN+rVV10 finite displacements for the vibrations at Γ, in a clamped cell at 0 K and at low optical frequency", "program": "The DFT code, with our own scripts for combining those by Veithen, Gonze and Ghosez's formula", "known_error": "In our tests on three crystals whose gaps in r²SCAN are under 1.5 eV, CdSe's r was 0.9 times the measured one, GaAs's 1.4 times, and CuCl's had the wrong sign."}, "notes": ["r is in Voigt's notation, with x along a, y along b and z normal to both. Symmetry gives the entries that aren't listed, and all change sign in the inverted crystal.", "Each largest value is over all polarisations of the light and directions of the field. The field's sense, which isn't given, is the one that makes r positive, and its parts' signs follow that.", "A field E changes the refractive index n by −n³rE/2.", "The electrons' and the ions' parts are given for the six largest entries only.", "The values leave out spin–orbit coupling.", "The remaining notes are on the crystal's structure and ground state.", "Without spin–orbit coupling, a narrow gap in r²SCAN+rVV10 of a compound of Sb, Te, Hg or Tl can be too wide as well as too narrow."], "caution": "The crystal's structure or ground state is in some doubt; see the notes after the results.", "values": {"largest_r_pm_per_V": 7.81, "largest_n3r_pm_per_V": 238, "largest_n3r_over_the_permittivity_along_the_field_pm_per_V": 16.2, "of_the_largest_r": {"light_polarised": "at θ = 32° from z and φ = 180° from x", "field": "at θ = 39° from z and φ = 180° from x", "electrons_part_pm_per_V": 2.99, "ions_part_pm_per_V": 4.81, "clamped_permittivity_along_the_field": 14.9, "vibrations_that_give_most": [{"frequency_cm-1": 236, "part_pm_per_V": 2.19, "kinetic_energy": "74% on S and 24% on In"}, {"frequency_cm-1": 87, "part_pm_per_V": 1.59, "kinetic_energy": "47% on In, 42% on S and 10% on Sb"}, {"frequency_cm-1": 103, "part_pm_per_V": 0.8, "kinetic_energy": "67% on S and 31% on In"}]}, "of_the_largest_n3r": {"light_polarised": "at θ = 50° from z and φ = 0° from x", "field": "at θ = 63° from z and φ = 0° from x", "refractive_index": 3.293, "r_pm_per_V": 6.65, "electrons_part_pm_per_V": 1.44, "ions_part_pm_per_V": 5.21, "vibrations_that_give_most": [{"frequency_cm-1": 87, "part_pm_per_V": 4.29, "kinetic_energy": "47% on In, 42% on S and 10% on Sb"}]}, "of_the_largest_n3r_over_the_permittivity": {"light_polarised": "at θ = 35° from z and φ = 180° from x", "field": "at θ = 21° from z and φ = 180° from x", "refractive_index": 3.04, "r_pm_per_V": 7.28, "electrons_part_pm_per_V": 3.09, "ions_part_pm_per_V": 4.19, "clamped_permittivity_along_the_field": 12.6, "vibrations_that_give_most": [{"frequency_cm-1": 236, "part_pm_per_V": 2.33, "kinetic_energy": "74% on S and 24% on In"}, {"frequency_cm-1": 87, "part_pm_per_V": 0.93, "kinetic_energy": "47% on In, 42% on S and 10% on Sb"}]}, "r_pm_per_V": {"r33": -6.56, "r51": -5.6, "r42": -2.8, "r21": -2.59, "r13": -2.04, "r23": -1.79, "r53": 0.86, "r11": -0.79, "r62": -0.62, "r31": 0.14}, "electrons_parts_pm_per_V": {"r33": -3.1, "r51": -0.76, "r42": 0.42, "r21": 0.35, "r13": -0.65, "r23": 0.36}, "ions_parts_pm_per_V": {"r33": -3.46, "r51": -4.84, "r42": -3.21, "r21": -2.94, "r13": -1.39, "r23": -2.15}, "refractive_indices_for_light_polarised": {"at θ = 9° from z and φ = 180° from x": 2.957, "along b": 3.262, "at θ = 81° from z and φ = 0° from x": 3.448}}, "structure": {"cell": {"a": 12.817, "b": 4.022, "c": 7.246, "beta": 116.95}, "sites": [["In", "2a", 0, 0, 0], ["In", "2a", 0.2284, 0, 0.6379], ["Sb", "2a", 0.2304, 0, 0.0294], ["Sb", "2a", 0.8893, 0, 0.2636], ["S", "2a", 0.4455, 0, 0.7499], ["S", "2a", 0.6428, 0, 0.4222]], "relaxed_in": "r²SCAN+rVV10", "starting_structure": "a calculated one from the Alexandria database"}, "ground_state": {"method": "r²SCAN+rVV10", "program": "dft", "energy_above_hull_meV_per_atom": 70, "magnetic_order": "none"}, "notes_on_the_results": {"notes": ["The electrons' response keeps r²SCAN's own gap, which is about 1.0 eV on its k-mesh, though a mesh can miss the band edges. The cell is clamped, as above its acoustic resonances, so the part that a piezoelectric strain adds is left out.", "The remaining notes are on the crystal's structure and ground state.", "The crystal lies 70 meV per atom above another structure of this formula, one from our own calculations in space group Pnma."]}, "run_times": {"this_property": ["r²SCAN DFPT Raman tensors and χ⁽²⁾ with their ground state (6 atoms, 144 k-points, 1,008-point k-mesh for the density and further k-points of its own for the field's response): 6.9 min on 16 vCPUs (AMD EPYC).", "r²SCAN+rVV10 finite-difference Γ-point phonons with their ground state (6 atoms, 160 k-points): 64 s on 16 vCPUs (AMD EPYC).", "r²SCAN DFPT permittivity and Born charges with their ground state (6 atoms, 160 k-points, further k-points of its own for the field's response): 52 s on 16 vCPUs (AMD EPYC).", "Together these used 2.4 vCPU-hours."]}}